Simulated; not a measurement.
{"property": "capture of carriers at a defect's level", "host": "monoclinic HfO₂", "formula": "HfO2", "space_group": "P2_1/c", "defect": "Nb on a site of Hf next to a vacancy of Hf", "symbol": "Nb_Hf–v_Hf", "level": "(0/-1)", "method": "Every value is calculated by DFT, and not measured, in our plane-wave PAW DFT code. Each is under its method's name: the screened hybrid HSE06; DD-r²SCAN, which is r²SCAN with a share of 1/ε∞ = 0.22 of unscreened exact exchange; the middle-range hybrid HISS; or plain r²SCAN, whose gap is too narrow. The cell has 144 sites, on r²SCAN's lattice, with one mean-value k-point and smooth cutoffs centred on 510 eV (HSE06 and HISS) and 540 eV (DD-r²SCAN and r²SCAN). Each charge's start came from a search of many sites, shapes and spins in r²SCAN and HSE06, on an earlier build. HSE06 relaxed those starts. To find two states that a downhill path joins, one charge's structure is then given the other charge and relaxed. Each method relaxed both states at those spins, and followed each along the line through the minima, with closed shells kept unpolarised. Lower electronic states were searched for at both minima's structures, and not at the other points. The points take a looser SCF tolerance than the default, which moved a test's energy by under 0.2 meV. Where the carrier leaves its orbital on the defect, the difference of the two curves is extended as a straight line. Levels have Kumagai and Oba's correction (Phys. Rev. B 89, 195205), and count from that method's own band edges. The ions beyond the cell are added, as a second vibration that a point charge displaces, to the relaxation energies, Huang–Rhys factors, light, barriers and cross-sections. Cross-sections follow Alkauskas, Yan and Van de Walle (Phys. Rev. B 90, 075202), on each method's anharmonic curves. All take HSE06's electron–phonon coupling with the bands within 26 meV of the edge, uncorrected for the cell's charge, and a point charge's Sommerfeld factor at HSE06's harmonic mean mass. That analysis is by our own code. There is no spin–orbit coupling, dispersion term, vibrational entropy or narrowing of the gap by vibrations.", "lab_check": {"result": "This kind missed most of the marks that were set before it was compared with measurements. Only its levels passed. The figures are HSE06's, mostly for Si, Ge and GaN, and no gate oxide or silicon nitride was checked.", "levels": "Passed in HSE06 and DD-r²SCAN, and missed in the other two. 55 of 57 were found, and missed by 0.13 eV on average (10% of the gap), and by up to 0.67. DD-r²SCAN's missed by 0.13, HISS's by 0.18 and r²SCAN's by 0.28. Differences within a host missed by 0.14 eV, which is 90% of their mean size, though those over 0.2 eV had the right sign in 93% of pairs. The only three in oxides (Ga₂O₃ and ZnO) were all about 0.4 eV too shallow (34 to 71% of their depth). HSE06's gaps of GaN and AlN are 8% too narrow, and the other hybrids' 5 to 16% too wide. Oxides' gaps may be further off.", "relaxation_energies": "Missed. 20 were too large by 0.17 eV on average (53% of the measured mean), as an offset and not a factor, and the other hybrids' were larger still. In GaN about 0.07 eV of that comes from how the measured ones are defined. Changes within a host were good to 28%, and those over 0.1 eV had the right sign in 96% of pairs. Ten phonon energies were 37% too low, largely as they leave out the ions beyond the cell.", "light": "Missed. All 16 energies were too low, by 0.45 eV on average (17%; DD-r²SCAN's missed by 12% and HISS's by 11%) and by up to 1.3 in ZnO, though changes over 0.2 eV within a host all had the right sign. Ten widths in GaN were within 11% on average, but their order was unreliable.", "cross_sections": "Missed badly. 30 of 44 got a value. The 16 that release under three times their relaxation energy were off by a median factor of 10, and by up to 10⁵. The other 14 were off by a median factor of about 6,000, and by up to 10¹⁰ or more, nearly all too low, as were all 7 at attractive centres.", "barriers": "Missed. The cross-sections' own had a value for only 11, which missed by 0.02 eV on average, or as much as their size. Of the 16 classical barriers on the curves, 8 were under 0.1 eV, and the rest were 0.12 to 2.3 eV. So a high barrier or a small cross-section here doesn't show that the real capture is slow."}, "known_error": "A random sample, of 69 levels of 25 defects, was repeated in HSE06 in a cell about twice as large, at one k-point. In gaps over 2 eV the levels moved by 0.3% of the gap on average, the relaxation energies by 1.5% of their mean and the barriers by 5% of theirs. In narrower gaps those were 1.3%, 7% and 27%, the last mostly in a few cases. Cross-sections typically moved under twofold, but at worst by over 10⁵ (in Ge). By the later, fuller set of those repeats, about one in nine distances between the minima, and one in seven Huang–Rhys factors, moved by 10% or more. Searching 26 crossings in all coordinates changed their barriers by about 20% of their mean, and lowered 5 by over 0.1 eV. In a small cell, VASP's HSE06 repeated 172 sums of the two relaxation energies to 0.3% of their mean in the wider gaps, and to 0.5% in the narrower. In one more it ended in another electronic state, and was 55% higher. A barrier that rests on an extended curve is rough. Searching 61 defects again, with three times the random moves, found a lower state at 7 of their 183 stable charges (4%).", "definitions": "Q is the mass-weighted distance along the straight line from the higher charge's minimum (x = 0) to the lower's (x = 1). A charge's relaxation energy is its energy at the other's structure above its own minimum. Its phonon energy is from the cell's curvature along Q about that minimum, and its Huang–Rhys factor counts the phonons in its relaxation. A barrier on the curves is the least classical energy at which the two states meet, with the carrier at its band's edge. Tunnelling or a crossing off the line can make a real activation energy far lower, and a repulsive centre's field adds to it. Marcus's is (released − λ)²/4λ, for the mean relaxation energy λ, where the two are within twofold. A capture is inverted if it releases more than the final charge's relaxation energy. Light's energies are vertical ones, between the level and that band's edge. They're given where they lie in the gap and both charges keep the carrier on the defect, and don't show that it glows. A width is at half height, for a Gaussian. It takes one vibration along the line for all those in the cell, and so is narrower than they would give wherever soft and stiff ones both take part. A cross-section is for direct capture by many phonons alone, into one final structure, and is the coefficient over √(3kT/m), with the density-of-states mass. It leaves out capture through excited or hydrogen-like states, other vibrations, Auger capture and light, so a real one can be far larger. The carrier is taken to be in its band, though many oxides trap holes by themselves. A host's atom between the sites, with an empty site beside it, has sometimes just swung aside by about 1 Å, with its bonds whole. A small v is a vacancy.", "notes_with_values_in_HSE06_unless_they_name_another_method": ["In this host HSE06 traps a hole with no defect, about 0.11 eV from its band's edge. So a defect binds one only by as much as its level is deeper than that.", "Some of these results are doubtful; see the notes after them."], "band_gap_eV": {"HSE06": 5.72, "DD-r²SCAN": 6.58, "HISS": 6.58, "r²SCAN": 4.59}, "level_above_valence_band_eV": {"HSE06": 2.3, "DD-r²SCAN": 2.74, "HISS": 2.86, "r²SCAN": 1.44}, "distance_between_the_minima_u½Å": {"HSE06": 5.46, "DD-r²SCAN": 5.7, "HISS": 5.73, "r²SCAN": 5.14}, "longest_move_of_an_atom_Å": {"HSE06": 0.85, "DD-r²SCAN": 0.89, "HISS": 0.88, "r²SCAN": 0.81}, "part_of_each_relaxation_energy_from_ions_beyond_the_cell_eV": 0.28, "states": [{"charge": 0, "net_spin_μB": 1, "structure_in_HSE06": "One O lies between the sites, with 1 O at 1.30 Å and 1 Hf at 2.78 Å. One Nb lies on a 7-fold site of Hf, with 7 O at 1.95 to 2.28 Å. A 7-fold site of Hf is empty, 1.34 Å from the O and 3.51 Å from the Nb. A 3-fold site of O is empty, 1.35 Å from the O and 4.82 Å from the Nb. The two empty sites are 2.05 Å apart. Those two atoms are 4.12 Å apart.", "relaxation_is_a_rough_one_from_an_extended_curve_in": "r²SCAN", "relaxation_energy_eV": {"HSE06": 1.78, "DD-r²SCAN": 1.88, "HISS": 1.97, "r²SCAN": 1.42}, "phonon_energy_meV": {"HSE06": 20, "DD-r²SCAN": 20, "HISS": 20, "r²SCAN": 20}, "Huang_Rhys_factor": {"HSE06": 79.0, "DD-r²SCAN": 84.0, "HISS": 87.0, "r²SCAN": 62.0}}, {"charge": -1, "net_spin_μB": 0, "structure_in_HSE06": "One Nb lies on a 7-fold site of Hf, with 7 O at 1.94 to 2.27 Å. A 7-fold site of Hf is empty, 3.52 Å from the Nb. Of the host's other atoms, these have drawn together: O–O from 2.83 to 1.45 Å.", "relaxation_energy_eV": {"HSE06": 1.92, "DD-r²SCAN": 2.01, "HISS": 2.07, "r²SCAN": 1.77}, "phonon_energy_meV": {"HSE06": 29, "DD-r²SCAN": 30, "HISS": 30, "r²SCAN": 28}, "Huang_Rhys_factor": {"HSE06": 59.0, "DD-r²SCAN": 61.0, "HISS": 62.0, "r²SCAN": 56.0}}], "electron_capture": {"reaction": "Nb_Hf–v_Hf(0) + e⁻ → Nb_Hf–v_Hf(-1)", "centre": "neutral", "energy_released_eV": {"HSE06": 3.42, "DD-r²SCAN": 3.84, "HISS": 3.72, "r²SCAN": 3.15}, "barrier_on_the_curves_eV": {"DD-r²SCAN": "not found, as the level stops moving"}, "Marcus's_barrier_eV": {"HSE06": 0.33, "DD-r²SCAN": 0.46, "HISS": 0.36, "r²SCAN": 0.37}, "emitted_light_eV": {"HSE06": 1.5, "DD-r²SCAN": 1.83, "HISS": 1.64, "r²SCAN": 1.37}, "its_width_at_0_K_eV": {"HSE06": 0.48, "DD-r²SCAN": 0.47, "HISS": 0.48, "r²SCAN": 0.48}, "absorbed_light_that_frees_the_carrier_eV": {"HSE06": 5.2, "DD-r²SCAN": 5.71, "HISS": 5.69}, "doubts_on_the_cross_section": "With the coupling at Nb_Hf–v_Hf(0) instead, HSE06 gives 2.1e-21 cm².", "direct_multiphonon_cross_section_at_300_K_cm²": {"HSE06": 1.8e-19, "HISS": 1.3e-20, "r²SCAN": 1.2e-18}, "its_range_among_the_hybrids_in_decades": 1.1, "in_HSE06": {"coupling_eV_per_u½Å": 0.056, "coupling_taken_at": "Nb_Hf–v_Hf(-1)", "Sommerfeld_factor_at_300_K": 1.0, "coefficient_at_300_K_cm³_per_s": 1.7e-12, "cross_section_cm²": {"150 K": 2.4e-20, "450 K": 1.2e-18}, "its_activation_energy_near_300_K_eV": 0.11}}, "hole_capture": {"reaction": "Nb_Hf–v_Hf(-1) + h⁺ → Nb_Hf–v_Hf(0)", "centre": "attractive", "energy_released_eV": {"HSE06": 2.3, "DD-r²SCAN": 2.74, "HISS": 2.86, "r²SCAN": 1.44}, "barrier_rests_on_an_extended_curve_in": "HSE06, DD-r²SCAN, HISS and r²SCAN", "barrier_on_the_curves_eV": {"HSE06": 0.07, "r²SCAN": 0.0}, "Marcus's_barrier_eV": {"HSE06": 0.03, "DD-r²SCAN": 0.08, "HISS": 0.09, "r²SCAN": 0.0}, "emitted_light_eV": {"HSE06": 0.52, "DD-r²SCAN": 0.87, "HISS": 0.89}, "its_width_at_0_K_eV": {"DD-r²SCAN": 0.52, "HISS": 0.54}, "absorbed_light_that_frees_the_carrier_eV": {"HSE06": 4.22, "DD-r²SCAN": 4.75, "HISS": 4.93, "r²SCAN": 3.21}, "doubts_on_the_cross_section": "An attractive centre often captures much faster through its hydrogen-like states. A value over 1.4e-14 cm² passes what s-wave scattering allows at 300 K, so it only shows that the capture is very fast.", "direct_multiphonon_cross_section_at_300_K_cm²": {"HSE06": 3e-15, "DD-r²SCAN": 1.8e-16, "HISS": 2e-16, "r²SCAN": 1.7e-14}, "its_range_among_the_hybrids_in_decades": 1.2, "in_HSE06": {"coupling_eV_per_u½Å": 0.0033, "coupling_taken_at": "Nb_Hf–v_Hf(0)", "Sommerfeld_factor_at_300_K": 15.0, "coefficient_at_300_K_cm³_per_s": 2e-08, "cross_section_cm²": {"150 K": 4e-15, "450 K": 2.7e-15}, "its_activation_energy_near_300_K_eV": -0.01}}, "agreement_between_methods": {"the_level_lies": {"in the gap's lower half": "HSE06, DD-r²SCAN, HISS and r²SCAN"}, "the_lower_barrier_on_the_curves_is": {"the hole's": "HSE06, HISS and r²SCAN"}, "the_electron's_capture_is": {"inverted": "HSE06, DD-r²SCAN, HISS and r²SCAN"}, "the_hole's_capture_is": {"inverted": "HSE06, DD-r²SCAN, HISS and r²SCAN"}, "range_of_λ_among_the_hybrids_as_percent_of_its_mean": 9}, "atoms_in_HSE06": {"orbital_that_takes_the_carrier": "By Löwdin's projections at x = 0.5 and one k-point, which can make like atoms differ, it has 53% on O1 (mostly p) and 31% on O2 (mostly p), and 2% on the half of the atoms that is furthest from the defect.", "bonds_and_near_distances_that_change_most_Å_from_0_to_-1": ["Hf2–O1 3.265 → 2.471", "Hf1–O1 2.784 → 2.177", "O2–Hf3 2.334 → 2.686", "O2–O4 2.813 → 3.092", "O2–O13 3.524 → 3.748", "O9–Hf4 2.354 → 2.184", "O2–O1 1.303 → 1.454", "Hf1–O14 2.302 → 2.443", "O12–O2 4.336 → 4.221"], "columns": "atom | place at x = 0, in Å from the defect's middle | move to x = 1, in Å | moments at x = 0 and 1, in μB | Bader charges likewise", "nearest_atoms": ["O1 | 0.99 -0.43 0.45 | 0.69 0.40 0.28 | 0.62 0.00 | -0.23 -0.74", "Nb1 | -2.09 0.09 -2.23 | 0.00 0.01 -0.01 | 0.00 0.00 | 2.94 2.94", "O2 | 0.98 -1.68 0.09 | 0.28 0.36 0.12 | 0.30 0.00 | -0.57 -0.72", "O3 | -3.35 1.42 -1.58 | 0.01 0.01 -0.01 | 0.00 0.00 | -1.28 -1.28", "O4 | -1.57 -1.42 -1.08 | 0.01 0.01 0.01 | 0.00 0.00 | -1.28 -1.29", "O5 | -1.11 1.15 -0.84 | 0.01 -0.01 -0.01 | 0.00 0.00 | -1.27 -1.27", "O6 | -3.76 -0.99 -2.55 | 0.00 0.01 0.00 | 0.00 0.00 | -1.31 -1.31", "O7 | -2.82 0.72 -4.11 | 0.00 0.00 -0.01 | 0.00 0.00 | -1.33 -1.33", "O8 | -0.56 1.12 -3.26 | 0.00 0.01 -0.01 | 0.00 0.00 | -1.36 -1.36", "O9 | 3.39 1.15 1.80 | 0.19 0.04 0.08 | 0.00 0.00 | -1.44 -1.42", "Hf1 | 2.07 -0.08 3.00 | -0.04 -0.01 -0.12 | 0.00 0.00 | 2.74 2.74", "Hf2 | 2.67 2.36 0.21 | -0.06 -0.15 0.03 | 0.00 0.00 | 2.74 2.76", "O10 | -1.02 -1.44 -3.54 | 0.00 0.01 0.00 | 0.00 0.00 | -1.38 -1.38", "O11 | 0.42 -1.04 2.87 | -0.05 0.01 0.05 | 0.02 0.00 | -1.28 -1.28", "O12 | -1.52 1.30 2.00 | 0.00 0.00 0.00 | 0.00 0.00 | -1.34 -1.34", "O13 | -2.06 -1.62 1.88 | -0.02 -0.01 0.01 | 0.00 0.00 | -1.36 -1.36", "Hf3 | 0.05 -2.48 -1.90 | -0.01 0.03 0.00 | 0.01 0.00 | 2.77 2.76", "O14 | 3.29 1.10 4.55 | 0.02 0.02 0.02 | 0.00 0.00 | -1.41 -1.41", "Hf4 | 4.32 2.65 3.36 | -0.01 -0.01 -0.01 | 0.00 0.00 | 2.77 2.78"]}, "curves_in_HSE06": {"columns": "x | Q in u½Å | the cell's energy in eV above its own minimum, of Nb_Hf–v_Hf(0) | of Nb_Hf–v_Hf(-1). Brackets mark a point that the curve leaves out, as one charge's electrons are changing their state there or before it, and a dash one that wasn't obtained.", "points": ["-1.23 | -6.73 | 2.637 | (5.064)", "-0.96 | -5.27 | 1.464 | 4.065", "-0.66 | -3.59 | 0.621 | 3.189", "-0.32 | -1.73 | 0.139 | 2.363", "0.00 | 0.00 | 0.000 | 1.635", "0.12 | 0.68 | 0.022 | 1.353", "0.25 | 1.37 | 0.088 | 1.078", "0.38 | 2.05 | 0.199 | 0.813", "0.50 | 2.73 | 0.356 | 0.565", "0.62 | 3.41 | 0.562 | 0.345", "0.75 | 4.10 | 0.819 | 0.166", "0.88 | 4.78 | 1.132 | 0.045", "1.00 | 5.46 | 1.499 | 0.000", "1.23 | 6.69 | (2.191) | 0.176", "1.41 | 7.69 | – | 0.627", "1.59 | 8.70 | – | 1.417", "1.78 | 9.74 | – | 2.604"]}, "host_crystal": {"primitive_cell_Å": ["5.1136 0.0000 -0.0068", "0.0000 5.1816 0.0000", "-0.8647 0.0000 5.2237"], "supercell_matrix": [[-1, 2, -1], [1, 2, 1], [2, -1, -1]], "nearest_image_Å": 12.4, "means_over_directions_in_r²SCAN": {"optical_permittivity": 4.55, "static_permittivity": 17.6, "mean_longitudinal_optical_phonon_meV": 83}, "masses_of_one_band_and_valley_in_HSE06": {"electron": {"density_of_states": 1.6, "harmonic_mean": 1.3}, "hole": {"density_of_states": 3.1, "harmonic_mean": 2.7}}}, "notes_on_the_results": {"notes_with_values_in_HSE06_unless_they_name_another_method": ["Nb_Hf–v_Hf(0) is never the lowest charge (a negative U), by at least 0.08 eV: +1 and -3 are equal at 1.81 eV from the valence band's edge.", "This Nb_Hf–v_Hf(-1) lies 0.32 eV above the lowest that was found at that charge, and so is metastable. The level between the two charges' lowest states is at 1.98 eV from the valence band's edge.", "Nb_Hf–v_Hf(-1) is never the lowest charge (a negative U), by at least 0.25 eV: +1 and -3 are equal at 1.81 eV from the valence band's edge.", "In HSE06, DD-r²SCAN, HISS and r²SCAN an atom moves by over 0.6 Å, so one straight vibration describes the change only roughly.", "In DD-r²SCAN the level stops moving along the line before it reaches the conduction band. An excited state, which an extended curve may follow, or other motions could still take it there, so this doesn't show that electrons are captured slowly."]}, "run_times": ["HSE06 relaxation and search for lower electronic states in our DFT code, 4 runs (143 atoms): 29 to 49 s each on one H100.", "HSE06 in our DFT code: both charges' relaxations, the points of both curves, and the searches for lower electronic states (143 atoms): 303 s on one H100.", "HSE06 relaxation of the perfect supercell, and band edges in the primitive cell, in our DFT code (144 atoms): 19 s on one H200.", "HSE06 electron–phonon couplings with the band edges in our DFT code (143 atoms): 187 s on one H100.", "DD-r²SCAN in our DFT code: both charges' relaxations, the points of both curves, and the searches for lower electronic states (143 atoms): 388 s on one H100.", "DD-r²SCAN relaxation of the perfect supercell, and band edges in the primitive cell, in our DFT code (144 atoms): 17 s on one H200.", "HISS in our DFT code: both charges' relaxations, the points of both curves, and the searches for lower electronic states (143 atoms): 381 s on one H100.", "HISS relaxation of the perfect supercell, and band edges in the primitive cell, in our DFT code (144 atoms): 49 s on one H200.", "r²SCAN in our DFT code: both charges' relaxations, the points of both curves, and the searches for lower electronic states (143 atoms): 1,684 s on 32 vCPUs (AMD EPYC 9755).", "r²SCAN relaxation of the perfect supercell, and band edges in the primitive cell, in our DFT code (144 atoms): 20 s on 32 vCPUs (AMD EPYC)."]}